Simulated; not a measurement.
{"formula": "Y2AgAl", "space_group": "P4/mmm", "property": "plasma frequency and Fermi velocity", "method": {"name": "r²SCAN", "program": "The DFT code and BoltzTraP2 26.3.1", "known_error": "In our tests on 28 metals, its plasma frequencies missed the measured ones by 13% in the median and were mostly too high, most of all in the magnets Fe and FeSn, at 1.7 and 2.6 times the measured."}, "notes": ["BoltzTraP2 interpolated the bands from 196 irreducible k-points. The sums over the Fermi surface are at 300 K, without spin–orbit coupling. The plasma frequency is Drude's, unscreened. All electrons are taken to have one mean free path λ, which isn't calculated. Correlations that make electrons heavier are left out."], "values": {"plasma_frequency_eV": 3.72, "rms_fermi_velocity_1e5_m_per_s": 4.84, "resistivity_times_mean_free_path_1e-16_ohm_m2": 18.3, "lowest_plasma_frequency_eV": 3.6, "highest_plasma_frequency_eV": 3.96, "resistivity_times_mean_free_path_along_best_axis_1e-16_ohm_m2": 15.2, "resistivity_times_mean_free_path_along_worst_axis_1e-16_ohm_m2": 20.4}, "structure": {"cell": {"a": 3.557, "c": 7.51}, "sites": [["Y", "2g", 0, 0, 0.2485], ["Ag", "1c", 0.5, 0.5, 0], ["Al", "1d", 0.5, 0.5, 0.5]], "relaxed_in": "r²SCAN", "starting_structure": "a calculated one from the Alexandria database"}, "ground_state": {"method": "r²SCAN", "program": "dft", "energy_above_hull_meV_per_atom": 10, "magnetic_order": "none"}, "notes_on_the_results": {"notes": ["The plasma frequency is 3.60 eV in the ab plane and 3.96 along c, with a root mean square of 3.72. On their own k-mesh, these sums have 0.54 states per eV and atom at the Fermi level.", "The resistivity times λ is 20.4 × 10⁻¹⁶ Ω m² in the ab plane and 15.2 along c, with a harmonic mean of 18.3."]}, "run_times": {"this_property": ["r²SCAN single point with band energies, 3 runs (4 atoms, 486 k-points): from 7 s (bands at 84 k-points) to 15 s (bands at 320 k-points) on 4 vCPUs (AMD EPYC), summing to 31 s.", "BoltzTraP2, band interpolation and Boltzmann transport, 2 runs (4 atoms, 4 bands): 5 s (84 irreducible k-points) and 6 s (196 irreducible k-points) on 4 vCPUs (AMD EPYC).", "Together these used 2.8 vCPU-minutes."]}}